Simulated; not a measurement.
{"formula": "Cs2RbCoH6", "space_group": "Fm-3m", "property": "band gap under pressure", "method": {"name": "r²SCAN, from cells of slightly less and more volume with the shape and atoms relaxed, at 0 K", "program": "dft", "known_error": "In our tests of r²SCAN on nine mostly stiff crystals without moments, the gap's dE/d ln V was on average 1.0 eV from the measured one and its dE/dP 7 meV per GPa, though a soft crystal's error per GPa can be many times that."}, "notes": ["The remaining notes are on the crystal's structure and ground state.", "The gap in r²SCAN is typically 20 to 30% too narrow, by our tests."], "structure": {"cell": {"a": 8.766}, "sites": [["Cs", "8c", 0.25, 0.25, 0.25], ["Rb", "4a", 0, 0, 0], ["Co", "4b", 0.5, 0.5, 0.5], ["H", "24e", 0.321, 0, 0]], "relaxed_in": "r²SCAN", "starting_structure": "a calculated one from the Alexandria database"}, "values": {"gap_slope_with_pressure_meV_per_GPa": 89.7, "gap_slope_with_log_volume_eV": -2.16, "least_direct_gap_slope_with_log_volume_eV": -2.35, "hydrostatic_bulk_modulus_GPa": 24.1}, "ground_state": {"method": "r²SCAN", "program": "dft", "energy_above_hull_meV_per_atom": 0, "band_gap_eV": 2.32, "magnetic_order": "none"}, "notes_on_the_results": {"notes": ["With 2% less and more volume (steps of 0.02 in ln V), and the shape and atoms relaxed, the pressure changes by +0.50 and −0.46 GPa, which is a bulk modulus of 24.1 GPa.", "The r²SCAN gap changes by +43 meV when squeezed and by −43 meV when stretched, so dE/d ln V is −2.16 eV and dE/dP is 89.7 meV per GPa.", "The least direct gap changes by +47 meV when squeezed and by −47 meV when stretched, so its dE/d ln V is −2.35 eV and its dE/dP is 97.8 meV per GPa."]}, "run_times": {"this_property": ["r²SCAN relaxation in a fixed cell, 3 runs (10 atoms, 6×6×6 k-mesh): from 9 s (1 step) to 14 s (3 steps) on 4 vCPUs (Intel Xeon), summing to 37 s.", "r²SCAN single point with band energies, 3 runs (10 atoms, 4×4×4 k-mesh, bands at 22 k-points): 6 s each on 4 vCPUs (Intel Xeon), summing to 18 s.", "Together these used 3.7 vCPU-minutes."]}}